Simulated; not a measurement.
{"formula": "LiSrGdTe3", "space_group": "Cmcm", "property": "refractive index and optical absorption", "method": {"name": "r²SCAN+rVV10 by independent particles, moved to HSE06's gap, without excitons, local fields, phonons or spin–orbit coupling", "program": "dft", "known_error": "We have no test on magnets, and in our tests on 54 other crystals with direct gaps over 1.2 eV, it missed the refractive index measured below the gap by 3% on average."}, "notes": ["In a magnet one shift for all transitions is crude, and those within an ion's own shell, which colour many such crystals, are missing. If p, d or f levels of Te form a band edge, spin–orbit coupling mixes them, which can brighten a weak or forbidden transition, though not one that parity forbids, and can shrink the spread between polarisations. r²SCAN+rVV10 misplaces the f levels of Gd, so the transitions from or to them are unreliable.", "The onsets share the error of HSE06's gap. In our tests on 150 semiconductors to which it gave 1 to 4 eV, HSE06 missed the measured gap by 0.3 eV on average, and was up to about 1 eV too narrow in ionic ones.", "The remaining notes are on the crystal's structure and ground state.", "The gap in r²SCAN+rVV10 is typically 20 to 30% too narrow, by our tests.", "With spin–orbit coupling a gap in r²SCAN+rVV10 is usually too narrow, so it needn't be nearer the real one than the gap without.", "r²SCAN+rVV10 can choose the wrong magnetic order, or give one to a crystal that really has none."], "caution": "Some of these results are doubtful; see the notes after them.", "structure": {"cell": {"a": 4.448, "b": 14.516, "c": 11.465}, "sites": [["Li", "4c", 0, 0.4765, 0.25], ["Sr", "4c", 0, 0.7542, 0.25], ["Gd", "4a", 0, 0, 0], ["Te", "4c", 0, 0.0838, 0.25], ["Te", "8f", 0, 0.3595, 0.0644]], "relaxed_in": "r²SCAN+rVV10", "starting_structure": "a calculated one from the Open Quantum Materials Database"}, "values": {"refractive_index_at_long_wavelengths": 2.68, "electronic_permittivity": 7.16, "refractive_index_at_589_nm": 3.08, "refractive_index_at_589_nm_by_polarisation": {"along a": 3.23, "along b": 3.0, "along c": 3.01}, "birefringence_at_long_wavelengths": 0.081, "birefringence_at_589_nm": 0.228, "abbe_number": null, "onset_of_direct_absorption_at_1_per_μm_eV": 2.23, "onset_above_band_gap_eV": 0.67, "onset_of_direct_absorption_at_10_per_μm_eV": 2.66, "direct_absorption_at_589_nm_per_μm": 0.071, "efficiency_of_an_ideal_solar_cell_0.5_μm_thick_by_direct_absorption_percent": 12.1}, "ground_state": {"method": "r²SCAN+rVV10", "program": "dft", "energy_above_hull_meV_per_atom": 23, "magnetic_order": "antiferromagnetic"}, "notes_on_the_results": {"notes": ["Every transition is moved up by 0.28 eV, which makes the least direct gap 1.78 eV, as in HSE06. The band gap in HSE06 is 1.57 eV, and without phonons nothing is absorbed between the two.", "The transition across r²SCAN+rVV10's least direct gap is weak: its Kane energy 2|p|²/m is 0.04 eV, as a mean over polarisations (0.00 along a, 0.00 along b and 0.12 along c). The first transition at that point whose mean Kane energy is 1 eV or more lies 1.10 eV higher.", "Direct absorption that is under 1 per μm, but can still matter in a thick piece, begins at the least direct gap of 1.78 eV.", "Some polarisation reaches 1 per μm at 2.22 eV, and at 2.33 eV all of them do, a spread of 0.11 eV. By axis, it is first reached at 2.22 eV along a, 2.25 eV along b and 2.33 eV along c.", "Up to 9 eV, the mean ε₂, smoothed by 0.1 eV, has peaks of 8.9 at 3.6 eV and 9.8 at 5.7 eV.", "Light of 589 nm lies above the direct gap, so the index there is the real part of a complex one, which we haven't tested and which can change fast with the wavelength. The mean index rises by 0.3730 from 656 to 486 nm, for an Abbe number of 5.6, which doesn't count, since the crystal absorbs at or near those wavelengths.", "Sunlight (AM1.5G) offers 26.6 mA/cm² above the band gap of 1.57 eV, of which a film 500 nm thick on a mirror, with no reflection at its front, absorbs 10.6 by direct transitions. With only the radiative loss of a perfect absorber with that gap, a film's efficiency would be 12.1%.", "Spin–orbit coupling, which is left out, narrows the band gap by an estimated 0.22 eV, and may move the onsets by as much. The absorption at 589 nm could then be much stronger.", "The remaining notes are on the crystal's structure and ground state.", "The ground state's band edges weren't searched for again with spin–orbit coupling, so its gap with that may be too wide."]}, "run_times": {"this_property": ["HSE06 single point with band energies (24 atoms, 12 k-points, bands at 6 k-points, spin-polarised): 1.7 min on 32 vCPUs (Intel Xeon).", "PBEsol+U single point (24 atoms, 4 k-points, spin-polarised): 26 s on 4 vCPUs (Intel Xeon).", "HSE06 single point (24 atoms, 12 k-points, spin-polarised): 71 s on 32 vCPUs (Intel Xeon).", "r²SCAN+rVV10 single point with independent-particle optics (24 atoms, 72 k-points, 355 bands, k·p interpolation between the k-points, spin-polarised): 9.6 min on 16 vCPUs (Intel Xeon).", "r²SCAN+rVV10 single point with independent-particle optics (24 atoms, 72 k-points, 1 k-point for the optics, 114 empty bands, spin-polarised): 4.5 min on 16 vCPUs (Intel Xeon).", "Together these used 5.3 vCPU-hours."]}}